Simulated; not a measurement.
{"fragment": "CH2CHCC", "formula": "C4H3", "face": "PtSi(011)", "about": "Part of a network of reactions for the thermal atomic layer deposition of PtSi on itself. The slab was cut from the crystal at rev-vdW-DF2's lattice (a = 5.657, b = 3.626, c = 5.967 Å), and is 8.2 Å thick, with its lowest 50% of atoms held and Si outermost. In rev-vdW-DF2 it had the lowest surface energy of 37 endings of 9 low-index faces that aren't polar, each in its smallest cell, at chemical potentials midway between those of the film's equilibria with its two neighbouring solids. In rev-vdW-DF2's tests of this slab with Cl, CO and an adatom, a finer k-mesh than the energies' moved an energy of adsorption by up to 0.02 eV (1.4%), and more held layers by 0.11 eV (9.7%), where the percentages are of those energies' mean size.", "method": "Plane-wave PAW DFT. rev-vdW-DF2 made the structures and vibrations, from starts that learned potentials proposed, and r²SCAN+rVV10, optB88-vdW and RPBE are single points on those structures. optB88-vdW is close kin to rev-vdW-DF2, so their agreement shows little, and RPBE has no dispersion, so it binds large fragments too weakly. A star marks what is adsorbed. Each fragment is alone in its cell on a clean face, where a film that grows is crowded and rough. Energies are electronic, with no zero-point energy unless they say so. The slab is Pt48Si48, with its lowest 48 atoms held, in a cell of 1.58 nm² by 25 Å, with a dipole correction. Its k-mesh is 2×2 shifted for structures and 2×2 shifted for energies, which are extrapolated from a Gaussian smearing of 0.2 eV. Each energy had a search for lower electronic states. rev-vdW-DF2's also tested for a magnet, and the other methods have spin only where it found one. Free molecules and solids were relaxed in rev-vdW-DF2 too, in cells and meshes of their own, and each method has one cutoff for them and the slab. Atoms count as bonded within 1.22 times the sum of their covalent radii plus 0.1 Å, and hollows of different stacking aren't told apart. Wavenumbers are with the slab held still, so by the reduced mass the stretch of a bond to one of its atoms is too low, by up to about half where that atom is much the lighter.", "search": "The learned potential PET-MAD relaxed 112 starts, which were made by docking it at random sites. It then tried 64 changes to the lowest. Another learned potential relaxed 144 more starts. DFT relaxed 5 of the proposed structures.", "known_errors": ["Against 9 binding energies of H, O and small molecules on Ru, Rh and Ir, derived from measurements, the mean absolute error was 0.33 eV (29% of the mean size) in rev-vdW-DF2, 0.49 (43%) in r²SCAN+rVV10, 0.33 (29%) in optB88-vdW and 0.29 (25%) in RPBE. In rev-vdW-DF2, all of them were too strong. RPBE's error is mostly that of NH₃ and two alkanes, which it binds too weakly or not at all. In rev-vdW-DF2, 7 differences between them of over 0.2 eV (0.61 on average) were 25% off, and 100% had the right sign. So rev-vdW-DF2 missed our pass mark (0.2 eV and 25%, with differences under 50% off and 85% right in sign). Trends between faces are barely tested. No measured case had a halogen, a precursor or a large ligand, or was on Mo or a compound.", "A random 75 early fragments were searched again, about three times as hard and from another seed. In rev-vdW-DF2 that found a state over 0.1 eV lower (3% of a mean formation energy) in 6 of them, by at most 0.8 eV. The larger ones among them had had about 50 to 65 starts on PET-MAD, where later ones have 112."], "formation_energy_eV": {"reaction": "4 CH4(g) → CH2CHCC* + 6.5 H2(g)", "rev-vdW-DF2": 5.38, "r²SCAN+rVV10": 5.7, "optB88-vdW": 5.27, "RPBE": 6.46, "range": "1.19 eV, 21% of their mean size (0.43 eV without RPBE)", "signs": "agree"}, "in_rev-vdW-DF2": {"bonded": "C to 1 Si (×3)", "bonds_to_the_slab_Å": {"C1–Si(s)": [1.84], "C3–Si(s)": [2.04], "C5–Si(s)": [1.93]}, "own_bonds_Å": {"C1–C2": 1.24, "C2–C3": 1.44, "C3–H4": 1.1, "C3–C5": 1.56, "C5–H6": 1.1, "C5–H7": 1.1}, "bader_charge_e": -1.83, "bader_charges_e": {"C1": -0.65, "C2": -0.3, "C3": -0.39, "H4": 0.05, "C5": -0.62, "H6": 0.04, "H7": 0.03}, "work_function_eV": {"clean": 5.07, "with_it": 4.77}, "largest_move_of_a_slab_atom_Å": 0.99, "poses_and_their_eV_above_it_on_the_structures_mesh": [["C to 1 Si (×3)", 0.0], ["C to 1 Si (×2); C to 1 Pt", 0.21], ["C to 1 Pt and 1 Si; C to 1 Si", 0.22], ["C to 1 Si (×2)", 0.27], ["C to 1 Si (×2)", 0.37]], "structure_Å": "C1 0.00 0.00 1.24; C2 0.72 -0.96 1.59; C3 1.63 -2.05 1.82; H4 2.14 -1.93 2.79; C5 1.03 -3.48 1.68; H6 -0.07 -3.46 1.82; H7 1.45 -4.14 2.45; Si(s) -0.78 1.09 -0.02; Si(s) 3.04 -1.88 0.35; Si(s) 1.38 -4.26 -0.05"}, "notes_on_the_results": {"doubts": ["It moves an atom of the slab by 0.99 Å, so it doesn't simply lie on the face as that was cut."]}, "run_times": ["a search for a fragment's poses with the learned potential PET-MAD (103 atoms): 697 s on 16 vCPUs (AMD EPYC).", "relaxations with a learned potential, and not DFT (103 atoms): 33 s on one shared H100.", "rev-vdW-DF2 relaxation of a slab, 6 runs (96 to 103 atoms): 43 to 457 s each on 16 vCPUs (AMD EPYC, Intel Xeon).", "rev-vdW-DF2 single point on a slab, with a search for lower electronic states, 3 runs (96 to 103 atoms): 25 to 295 s each on 16 vCPUs (AMD EPYC).", "r²SCAN+rVV10 single point on a slab, with a search for lower electronic states, 2 runs (96 to 103 atoms): 137 to 171 s each on 16 vCPUs (AMD EPYC).", "optB88-vdW single point on a slab, with a search for lower electronic states, 2 runs (96 to 103 atoms): 42 to 50 s each on 16 vCPUs (AMD EPYC).", "RPBE single point on a slab, with a search for lower electronic states, 2 runs (96 to 103 atoms): 25 to 26 s each on 16 vCPUs (AMD EPYC).", "rev-vdW-DF2 force constants of an adsorbate by finite differences in the DFT code, 2 runs (103 atoms): 618 to 1,022 s each on 16 vCPUs (AMD EPYC, Intel Xeon)."]}